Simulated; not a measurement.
{"formula": "LiB", "space_group": "P6_3/mmc", "property": "relaxed structure and formation energy", "method": {"name": "r²SCAN", "program": "dft", "known_error": "On alloys and other crystals with few anions or none in our tests, it missed measured formation enthalpies by 0.05 eV per atom and volumes by 1.5% on average. Its competing phases and elements may have used one too. Put on one zero, their energies agreed within 0.13 meV per atom in nine of ten, but about one magnetic run in fifty ended in another state."}, "notes": ["A learned potential took the relaxation's first steps, and DFT finished it. No distortion of lower symmetry was looked for, except any that an order of spins or orbitals brings, so the crystal may be unstable against one.", "The hull is built from a list of measured and predicted phases of these elements, in the same method. Most of those were relaxed by a learned potential and then loosely by DFT, which in a few left the potential's cell as it was.", "The states at the Fermi level are averaged over about 0.1 eV.", "The formation energy is relative to bcc Li and α-rhombohedral B."], "structure": {"cell": {"a": 4.023, "c": 3.1}, "sites": [["Li", "2c", "1/3", "2/3", 0.25], ["B", "2b", 0, 0, 0.25]], "relaxed_in": "r²SCAN", "before_relaxation": {"source": "a calculated one from the Materials Project", "space_group": "P6_3/mmc", "cell": {"a": 4.01, "c": 3.095}, "sites": [["Li", "2c", "1/3", "2/3", 0.25], ["B", "2b", 0, 0, 0.25]]}}, "values": {"formation_energy_eV_per_atom": -0.207, "energy_above_hull_meV_per_atom": 31, "cohesive_energy_eV_per_atom": 4.09, "band_gap_eV": 0.0, "states_at_fermi_level_per_eV_per_atom": 0.17, "unenhanced_sommerfeld_coefficient_mJ_per_K2_per_mol_of_atoms": 0.41, "density_g_per_cm3": 1.36, "volume_Å3_per_atom": 10.86, "magnetic_order": "none", "dimensions_of_bonding": 3, "is_polar": false, "nearest_neighbours_Å": {"B–B": 1.55, "Li–B": 2.32}, "neighbours": {"Li": "3 B at 2.32 Å and 6 Li at 2.79 Å [LiB₃ trigonal plane; 6 more B at 2.79 Å]", "B": "2 B at 1.55 Å (180° apart) and 3 Li at 2.32 Å"}, "lowest_mixture_of_other_formulas": [{"formula": "Li8B7", "space_group": "P-6m2", "share_of_atoms": 0.882, "formation_energy_eV_per_atom": -0.233, "structure_is_from": "our own calculations"}, {"formula": "LiB3", "space_group": "P4/mbm", "share_of_atoms": 0.118, "formation_energy_eV_per_atom": -0.275, "structure_is_from": "the Materials Project"}], "energy_above_that_mixture_meV_per_atom": 31}, "notes_on_the_results": {"notes": ["Another structure of this formula, one from OQMD in space group Pmma, lies 5 meV per atom below the crystal, which counts as a tie, and has nearly the same volume.", "The relaxed crystal is itself among the listed phases, one from the Materials Project, and the Materials Project or the COD lists a sample in its space group.", "No moments survive from a start with parallel spins.", "Its electrons could fill whole bands, but these overlap the next by at least 1.92 eV."]}, "run_times": {"relaxation_and_ground_state": ["r²SCAN single point, 3 runs (4 atoms): from 4 s (288 k-points, spin-polarised) to 5 s (891 k-points, light settings) on 4 vCPUs (AMD EPYC), summing to 14 s.", "r²SCAN relaxation (4 atoms, 972 k-points, 6 steps): 7 s on 4 vCPUs (AMD EPYC).", "r²SCAN relaxation (4 atoms, 6,069 k-points, 6 steps): 6 s on 16 vCPUs (AMD EPYC).", "r²SCAN single point with band energies (4 atoms, 1,300 k-points, bands at 348 k-points): 7 s on 4 vCPUs (AMD EPYC).", "Together these used 3.5 vCPU-minutes."]}}